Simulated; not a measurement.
{"formula": "ZrCo4Al", "space_group": "F-43m", "property": "magnetic ordering temperature, exchange couplings and magnons", "method": {"name": "r²SCAN linear response, with a classical Monte Carlo", "program": "The DFT code and UppASD 6.0.2"}, "notes": ["The spins are turned slightly, with all the electrons free to relax, and the energy is mapped on E = −Σ J e·e over pairs of unit vectors, so a positive J favours parallel spins.", "The model leaves out anisotropy, which can hold a collinear order against a small gain.", "The Curie–Weiss temperature is much rougher than an ordering temperature, and can have the wrong sign where couplings compete.", "A coupling's neighbours are the number of such pairs that an atom of its first site has, on average.", "The remaining notes are on the crystal's structure and ground state.", "r²SCAN puts the magnetic metals Cr, Fe and Co too low in energy beside many of their compounds, so one that has been made can seem unstable, most of all where that element is among its competing phases.", "r²SCAN can give a metal moments that are too large, or that the real one lacks, and can choose the wrong order."], "caution": "Some of these results are doubtful; see the notes after them.", "values": {"curie_temperature_K": null, "mean_field_temperature_K": 1150, "curie_weiss_temperature_K": 1150, "model_keeps_the_order": false, "magnon_bandwidth_meV": null, "mean_spins_with_what_they_induce_μB": {"Co": 1.33}, "chief_couplings": [{"pair": "Co–Co", "distance_Å": 2.4, "neighbours": 6, "J_meV": 60.4}, {"pair": "Co–Co", "distance_Å": 4.16, "neighbours": 12, "J_meV": -0.42}, {"pair": "Co–Co", "distance_Å": 4.8, "neighbours": 6, "J_meV": -7.5}, {"pair": "Co–Co", "distance_Å": 4.8, "neighbours": 6, "J_meV": 2.9}, {"pair": "Co–Co", "distance_Å": 5.37, "neighbours": 6, "J_meV": -4.5}, {"pair": "Co–Co", "distance_Å": 5.37, "neighbours": 6, "J_meV": 1.0}, {"pair": "Co–Co", "distance_Å": 6.35, "neighbours": 12, "J_meV": 0.7}, {"pair": "Co–Co", "distance_Å": 6.35, "neighbours": 12, "J_meV": 0.3}, {"pair": "Co–Co", "distance_Å": 7.2, "neighbours": 18, "J_meV": {"from": -2.2, "to": 0.7}}]}, "structure": {"cell": {"a": 6.787}, "sites": [["Zr", "4a", 0, 0, 0], ["Co", "16e", 0.6252, 0.6252, 0.6252], ["Al", "4c", 0.25, 0.25, 0.25]], "relaxed_in": "r²SCAN", "starting_structure": "a calculated one from the Materials Project"}, "ground_state": {"method": "r²SCAN", "program": "dft", "energy_above_hull_meV_per_atom": 79, "magnetic_order": "ferromagnetic"}, "notes_on_the_results": {"notes": ["In this calculation it is a metal. The moment on Zr (0.46 μB) counts as induced, and not as a spin. Induced moments are by Hirshfeld's partitioning.", "All of one atom's couplings add up to: Co +297 meV. The model fades them out between 12 and 24 Å, and each sum is of the faded ones, though the chief couplings are given whole.", "Cooled in UppASD, the model ends in a spiral with a period of about 39 Å, 0.27 meV per spin below this order. That gain is 0.2% of the cooled state's energy. In that state the Co–Co pairs at 2.40 Å that are parallel in this order have a mean cosine of +0.98, and the Co–Co pairs at 4.80 Å that are parallel in this order have a mean cosine of +0.90.", "In a classical Monte Carlo (UppASD) the cooled state orders at 415 K, against 1150 K in mean field. Since that state isn't the collinear order that was calculated, only the mean-field figure, which is nearly the same for both, is given as a value.", "The response is on a k-mesh of 1,331 points, with a smearing of 0.1 eV.", "A metal's distant couplings converge slowly. In our test on 142 metals of up to 16 atoms, by the force theorem, a k-mesh 1.5 times as fine, with the couplings faded out by 36 Å, changed the mean-field temperature by a median 1%. It changed those stiffnesses and magnon speeds that we would give as values by a median 3%, and one in ten by over 14%, and it reversed the order's stability against small turns in 9 of the metals."]}, "run_times": {"this_property": ["r²SCAN single point (6 atoms, 6×6×6 k-mesh, spin-polarised, light settings): 5 s on 4 vCPUs (AMD EPYC).", "r²SCAN single point with exchange couplings (6 atoms, 11×11×11 k-mesh, spin-polarised): 8.1 min on 16 vCPUs (Intel Xeon).", "UppASD, classical Heisenberg Monte Carlo temperature scan with the model's ground state (4 spins and 6,008 couplings per cell, supercells of some thousands of spins): 15 min on 4 vCPUs (AMD EPYC).", "Together these used 3.2 vCPU-hours."]}}